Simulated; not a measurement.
{"formula": "Li2BaZn2Si2", "space_group": "R-3m", "property": "relaxed structure and formation energy", "method": {"name": "r²SCAN", "program": "dft", "known_error": "On alloys and other crystals with few anions or none in our tests, it missed measured formation enthalpies by 0.05 eV per atom and volumes by 1.5% on average. Its competing phases and elements may have used any of our builds. Put on one zero, their energies agreed within 0.13 meV per atom in nine of ten, but about one magnetic run in fifty ended in another state."}, "notes": ["A learned potential took the relaxation's first steps, and DFT finished it. No distortion of lower symmetry was looked for, except any that an order of spins or orbitals brings, so the crystal may be unstable against one.", "The hull is built from a list of measured and predicted phases of these elements, in the same method. Most of those were relaxed by a learned potential and then loosely by DFT, which in a few left the potential's cell as it was.", "The states at the Fermi level are averaged over about 0.1 eV.", "The formation energy is relative to bcc Li, bcc Ba, hcp Zn and diamond Si.", "Our list of phases has no other structure of this formula, so none was compared."], "structure": {"cell": {"a": 4.266, "c": 26.729}, "sites": [["Li", "6c", 0, 0, 0.1407], ["Ba", "3a", 0, 0, 0], ["Zn", "6c", 0, 0, 0.4322], ["Si", "6c", 0, 0, 0.2427]], "relaxed_in": "r²SCAN", "before_relaxation": {"source": "a guess, made by putting other elements into another crystal's structure, and relaxing or resizing it with learned potentials", "space_group": "R-3m", "cell": {"a": 4.244, "c": 26.707}, "sites": [["Li", "6c", 0, 0, 0.142], ["Ba", "3a", 0, 0, 0], ["Zn", "6c", 0, 0, 0.4342], ["Si", "6c", 0, 0, 0.2437]]}}, "values": {"formation_energy_eV_per_atom": -0.397, "energy_above_hull_meV_per_atom": 0, "cohesive_energy_eV_per_atom": 2.89, "band_gap_eV": 0.0, "states_at_fermi_level_per_eV_per_atom": 0.27, "unenhanced_sommerfeld_coefficient_mJ_per_K2_per_mol_of_atoms": 0.63, "density_g_per_cm3": 4.0, "volume_Å3_per_atom": 20.06, "magnetic_order": "none", "dimensions_of_bonding": 3, "is_polar": false, "nearest_neighbours_Å": {"Zn–Si": 2.47, "Li–Zn": 2.71, "Ba–Si": 3.45}, "neighbours": {"Li": "3 Zn at 2.71 Å, 4 Si (1 at 2.73 and 3 at 2.80 Å), 3 Li at 2.83 Å and 1 Ba at 3.76 Å [3 more Zn at 3.51 Å]", "Ba": "6 Si at 3.45 Å, 6 Zn at 3.61 Å, 2 Li at 3.76 Å and 6 Ba at 4.27 Å", "Zn": "3 Si at 2.47 Å, 3 Li at 2.71 Å, 3 Ba at 3.61 Å and 1 Zn at 3.63 Å [3 more Li at 3.51 Å]", "Si": "3 Zn at 2.47 Å, 4 Li (1 at 2.73 and 3 at 2.80 Å) and 3 Ba at 3.45 Å"}, "lowest_mixture_of_other_formulas": [{"formula": "Li2ZnSi", "space_group": "P6_3/mmc", "share_of_atoms": 0.571, "formation_energy_eV_per_atom": -0.319, "structure_is_from": "the Materials Project"}, {"formula": "BaZnSi", "space_group": "P6_3/mmc", "share_of_atoms": 0.429, "formation_energy_eV_per_atom": -0.468, "structure_is_from": "the Materials Project"}], "energy_above_that_mixture_meV_per_atom": -14}, "notes_on_the_results": {"notes": ["The relaxed crystal is itself among the listed phases, one built by analogy with a form of Li₂BaZn₂Ge₂.", "No moments survive from a start with parallel spins.", "Its electrons could fill whole bands, but these overlap the next by at least 0.81 eV."]}, "run_times": {"relaxation_and_ground_state": ["The learned potential PET-MAD, first guess at the structure, which DFT may not use (7 atoms): 14 s on 4 vCPUs (AMD EPYC).", "r²SCAN single point, 4 runs (7 atoms): from 6 s (256 k-points, light settings) to 12 s (722 k-points) on 4 vCPUs (Intel Xeon), summing to 35 s.", "r²SCAN relaxation (7 atoms, 338 k-points, 7 steps): 18 s on 4 vCPUs (Intel Xeon).", "r²SCAN single point with band energies (7 atoms, 392 k-points, bands at 180 k-points): 9 s on 4 vCPUs (Intel Xeon).", "Together these used 5.1 vCPU-minutes."]}}